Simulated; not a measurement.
{"material": "amorphous SiO₂/largely crystalline HfO₂ with an oxide layer of 75% Ba and 25% Eu", "family": "dipole layers between amorphous silica and largely crystalline hafnia", "design": {"dopant": "Eu", "codopant": "Ba", "share": 75}, "added_cations_1e14_per_cm2": {"Ba": 5.44, "Eu": 1.81}, "method": "Learned potentials made this structure. NEP89 quenched the two films, and PET-MAD relaxed them, and then, with every mass set to 25 u, melted the middle of the stack at 5000 K, held it at 3200 K for 4.5 ps, cooled it to 1400 K in 9 ps and then to 100 K, and relaxed it. r²SCAN in VASP at 420 eV (PAW, Γ point, dipole correction) then relaxed it for up to 12 steps, towards 0.12 eV/Å. Atoms tagged 0 stayed where the potentials put them, and those tagged 2 moved as one body. A threshold shift is the vacuum step of a blank, which is the same stack with a layer of HfO₂, less this stack's. The learned potential is poor for open 4f shells, so it melted Y in place of Eu, and only the DFT relaxation tells the two apart. There Eu is trivalent, with its 4f electrons held in the core, so their levels are left out of the gap. Our DFT code has no PAW file of Eu, Gd or Yb with 4f in the core, so VASP calculated these cells. The undoped ones are our DFT code's.", "check_against_measurements": "This method missed its check: for six elements, differences between mean shifts were 0.32 V off, where 0.25 was allowed and predicting no change gives 0.44. That supports a large change's direction, and not its size. The other quantities are unchecked. No measured shift was compared for Ba. No measured shift was compared for Eu.", "limits": "There is no silicon channel, gate metal or fixed charge, and the layer was put at the interface by hand. The potentials have no explicit long-range electrostatics. PET-MAD's energies favour large dipoles more than r²SCAN's do, so it probably exaggerates differences between layers. The slab's free faces can set its gap. The melt's height is fixed by an assumed volume for each oxide, which the added thickness mostly repeats.", "note": "This is one small glass. Its step scatters from glass to glass by 0.6 to 1.2 V, depending on the layer, so only the mean of many is a prediction. A state's shares are of its weight inside VASP's PAW spheres, and another division would give other shares.", "zero_of_the_shifts": "The blank only adds HfO₂ to HfO₂, which should shift nothing, yet its vacuum step lies 0.26 ± 0.05 V from that of the stack with no layer, for an unknown cause. So the zero of these shifts is unsure by about that much, and those from the blank were mostly more negative than the measured ones.", "threshold_shift_of_all_cells_V": {"mean": -1.198, "standard_error": 0.086, "cells": 127, "mean_from_the_stack_with_no_layer": -0.934}, "r2SCAN": {"vacuum_step_hafnia_less_silica_eV": 0.408, "slab_gap_eV": 3.76, "highest_filled_state_shares": {"Si": 0.0, "O": 0.93, "Hf": 0.07, "Ba": 0.0, "Eu": 0.0}, "lowest_empty_state_shares": {"Si": 0.3, "O": 0.52, "Hf": 0.05, "Ba": 0.08, "Eu": 0.06}, "threshold_shift_V": -2.274, "largest_force_left_eV_per_angstrom": 0.142, "dopants": {"Ba": {"effective_coordination_number": 6.37, "oxygen_bond_angstrom": 2.761, "share_of_its_oxygens_on_Si": 0.62, "share_of_its_oxygens_on_Hf": 0.41}, "Eu": {"effective_coordination_number": 5.04, "oxygen_bond_angstrom": 2.257, "share_of_its_oxygens_on_Si": 0.45, "share_of_its_oxygens_on_Hf": 0.64}}, "Si_O_Si_bridges": 42, "oxygens_on_one_Si": 12, "O_O_bonds": 0}, "structure_from_the_learned_potentials": {"cell_angstrom": [10.5, 10.5, 30.0], "elements": "Si O O O O Si O Si O O O O O O O O Si O O O O Si Si O Si Si Si Si O O O O O O O O O Si O O O Si Si O O O Si O Si Si Si Si O O Si O O O O O O O Si Si O O Si Si O Si O O O O O O O Hf O O O O O O Hf Hf Hf Hf Hf Hf Hf O O Hf Hf Hf Hf Hf Hf Hf Hf Hf Hf O O O O O Hf O O O Hf O O Hf O O O O O O O O O O O O O Hf O O Hf O O O O O Hf O O O O O Ba O O O O O O Ba O Ba O Eu Ba Ba Eu Ba O", "tags": "00000110011001011111111110001000100000011011111001110100100101001111111022111212111212111222212111111221221221112122111222122212221122221112211211111111111111111", "positions_angstrom": [[9.438, 1.567, 7.599], [3.667, 6.087, 7.758], [10.252, 8.343, 5.979], [7.912, 2.169, 7.752], [0.241, 3.894, 8.88], [1.039, 9.301, 11.265], [8.269, 1.244, 13.552], [0.986, 3.529, 7.507], [6.335, 0.138, 7.514], [6.695, 5.682, 11.718], [7.986, 9.391, 12.599], [3.45, 8.221, 9.282], [4.907, 9.695, 5.622], [3.069, 4.081, 15.764], [9.073, 8.654, 8.478], [2.447, 3.552, 12.452], [0.846, 3.897, 12.233], [6.222, 0.635, 11.845], [0.582, 5.144, 11.143], [0.212, 2.606, 11.433], [4.954, 4.204, 18.548], [6.404, 7.069, 10.978], [6.558, 9.803, 15.995], [0.141, 0.122, 11.607], [9.98, 4.864, 9.943], [6.342, 1.71, 7.869], [2.511, 9.424, 8.692], [1.383, 8.343, 6.182], [2.477, 0.996, 13.539], [2.467, 2.821, 7.629], [5.47, 8.047, 7.562], [5.261, 2.635, 7.053], [7.786, 4.117, 13.411], [9.355, 0.16, 6.818], [1.267, 4.969, 6.833], [10.402, 2.577, 6.743], [9.43, 6.233, 9.219], [3.481, 10.419, 6.034], [10.253, 1.352, 8.993], [1.848, 10.004, 10.013], [5.4, 6.635, 9.789], [2.72, 5.62, 6.512], [3.28, 2.147, 12.846], [0.269, 4.382, 13.625], [5.801, 1.758, 9.398], [5.747, 8.006, 12.154], [4.174, 2.934, 15.597], [7.583, 8.795, 6.233], [6.082, 9.27, 6.698], [5.597, 1.856, 10.981], [6.814, 8.513, 13.362], [9.194, 7.731, 9.737], [2.229, 6.995, 5.748], [8.489, 1.114, 10.902], [9.071, 9.065, 6.889], [2.196, 9.582, 5.463], [5.663, 3.466, 16.089], [1.453, 8.596, 7.788], [3.56, 4.339, 5.846], [7.765, 7.751, 10.485], [3.37, 10.364, 7.674], [1.724, 8.573, 12.478], [4.518, 7.212, 8.571], [3.714, 2.834, 6.532], [10.384, 8.2, 10.719], [6.281, 3.239, 11.452], [7.788, 0.479, 12.244], [7.474, 4.256, 11.86], [1.131, 1.967, 16.881], [10.079, 1.331, 10.65], [4.046, 1.869, 11.434], [3.457, 1.497, 5.602], [0.3, 9.781, 22.51], [3.804, 2.007, 22.718], [1.79, 6.724, 17.265], [7.477, 2.713, 18.642], [5.586, 8.802, 20.766], [7.303, 0.535, 24.099], [5.616, 3.262, 20.925], [7.298, 9.781, 22.512], [3.782, 2.108, 19.175], [5.474, 8.985, 16.895], [7.954, 8.999, 16.008], [5.55, 6.942, 24.53], [8.857, 7.168, 19.297], [3.802, 0.534, 24.098], [0.197, 9.86, 20.376], [7.312, 9.889, 20.335], [3.787, 3.855, 20.242], [2.051, 8.372, 22.995], [9.051, 3.126, 23.014], [9.049, 4.5, 24.484], [2.052, 1.685, 24.534], [9.824, 8.732, 16.77], [5.551, 8.372, 22.994], [1.83, 7.221, 19.201], [5.612, 2.14, 18.028], [9.603, 1.813, 18.112], [7.374, 3.949, 20.247], [2.402, 1.147, 18.105], [4.842, 9.011, 18.858], [7.3, 5.792, 24.109], [3.8, 5.792, 24.108], [7.387, 8.529, 18.854], [9.05, 6.941, 24.53], [5.549, 9.746, 24.462], [8.931, 0.522, 19.789], [2.049, 4.5, 24.483], [5.552, 3.124, 23.015], [0.433, 8.671, 15.195], [0.122, 8.578, 18.74], [3.941, 7.252, 18.853], [0.3, 5.791, 24.108], [5.997, 9.485, 14.418], [3.799, 4.532, 22.529], [0.302, 0.535, 24.098], [9.147, 3.414, 20.92], [0.905, 0.933, 19.398], [1.805, 8.589, 20.755], [0.3, 4.533, 22.528], [5.55, 4.5, 24.483], [7.301, 4.534, 22.528], [3.095, 9.785, 18.158], [0.301, 2.01, 22.719], [9.054, 9.744, 24.463], [2.05, 6.941, 24.528], [6.587, 0.885, 16.337], [3.801, 7.256, 22.713], [0.3, 7.255, 22.711], [9.051, 8.371, 22.995], [4.392, 6.648, 15.423], [9.02, 8.588, 20.882], [2.053, 3.124, 23.014], [9.052, 1.684, 24.536], [7.3, 7.255, 22.712], [7.303, 2.01, 22.72], [2.013, 3.132, 20.937], [10.443, 3.59, 18.645], [0.482, 4.315, 20.361], [5.554, 1.684, 24.537], [2.052, 9.747, 24.463], [9.784, 0.152, 17.048], [9.2, 6.82, 17.334], [3.796, 9.78, 22.51], [3.152, 8.962, 15.092], [4.418, 2.694, 13.963], [9.041, 2.735, 16.32], [7.482, 7.212, 13.977], [5.922, 0.411, 19.111], [7.555, 5.715, 19.508], [8.664, 4.251, 10.721], [0.447, 4.541, 16.301], [3.962, 1.65, 16.578], [6.867, 6.503, 16.388], [2.407, 5.224, 19.551], [7.442, 2.601, 14.998], [4.354, 5.472, 13.309], [0.165, 0.928, 14.613], [3.702, 5.676, 17.231], [10.049, 7.06, 13.267], [0.085, 6.246, 19.972]]}, "structure_after_r2SCAN": {"cell_angstrom": [10.5, 10.5, 30.0], "elements": "Si O O O O Si O Si O O O O O O O O Si O O O O Si Si O Si Si Si Si O O O O O O O O O Si O O O Si Si O O O Si O Si Si Si Si O O Si O O O O O O O Si Si O O Si Si O Si O O O O O O O Hf O O O O O O Hf Hf Hf Hf Hf Hf Hf O O Hf Hf Hf Hf Hf Hf Hf Hf Hf Hf O O O O O Hf O O O Hf O O Hf O O O O O O O O O O O O O Hf O O Hf O O O O O Hf O O O O O Ba O O O O O O Ba O Ba O Eu Ba Ba Eu Ba O", "tags": "00000110011001011111111110001000100000011011111001110100100101001111111022111212111212111222212111111221221221112122111222122212221122221112211211111111111111111", "positions_angstrom": [[9.438, 1.567, 7.599], [3.667, 6.087, 7.758], [10.252, 8.343, 5.979], [7.912, 2.169, 7.752], [0.241, 3.894, 8.88], [1.055, 9.287, 11.264], [8.114, 1.266, 13.444], [0.986, 3.529, 7.507], [6.335, 0.138, 7.514], [6.57, 5.591, 11.659], [7.909, 9.332, 12.61], [3.45, 8.221, 9.282], [4.907, 9.695, 5.622], [2.926, 4.307, 15.44], [9.073, 8.654, 8.478], [2.361, 3.556, 12.203], [0.757, 3.892, 12.185], [6.147, 0.488, 11.697], [0.415, 5.144, 11.145], [0.03, 2.607, 11.451], [4.873, 4.478, 18.35], [6.382, 7.022, 10.978], [6.366, 10.023, 15.842], [0.175, 0.12, 11.615], [9.9, 4.836, 9.894], [6.342, 1.71, 7.869], [2.511, 9.424, 8.692], [1.383, 8.343, 6.182], [2.421, 1.072, 13.415], [2.467, 2.821, 7.629], [5.47, 8.047, 7.562], [5.261, 2.635, 7.053], [8.081, 4.245, 13.209], [9.355, 0.16, 6.818], [1.267, 4.969, 6.833], [10.402, 2.577, 6.743], [9.43, 6.233, 9.219], [3.481, 10.419, 6.034], [10.253, 1.352, 8.993], [1.846, 10.007, 10.003], [5.403, 6.625, 9.758], [2.72, 5.62, 6.512], [3.224, 2.214, 12.698], [0.335, 4.362, 13.626], [5.812, 1.817, 9.379], [5.688, 7.973, 12.11], [4.044, 3.157, 15.387], [7.583, 8.795, 6.233], [6.082, 9.27, 6.698], [5.584, 1.811, 10.958], [6.679, 8.515, 13.37], [9.189, 7.724, 9.741], [2.229, 6.995, 5.748], [8.462, 0.935, 10.83], [9.071, 9.065, 6.889], [2.196, 9.582, 5.463], [5.508, 3.719, 15.908], [1.453, 8.596, 7.788], [3.56, 4.339, 5.846], [7.772, 7.678, 10.515], [3.37, 10.364, 7.674], [1.783, 8.501, 12.417], [4.518, 7.212, 8.571], [3.714, 2.834, 6.532], [10.369, 8.222, 10.714], [6.366, 3.08, 11.579], [7.698, 0.398, 12.184], [7.478, 4.238, 11.756], [0.995, 2.263, 16.707], [10.034, 1.281, 10.649], [4.023, 1.882, 11.321], [3.457, 1.497, 5.602], [0.213, 10.025, 22.231], [3.718, 2.251, 22.439], [1.64, 7.027, 17.011], [7.357, 2.948, 18.451], [5.506, 9.008, 20.493], [7.216, 0.778, 23.819], [5.524, 3.512, 20.673], [7.212, 10.024, 22.232], [3.685, 2.38, 18.972], [5.294, 9.241, 16.788], [7.782, 9.263, 15.845], [5.464, 7.185, 24.25], [8.816, 7.409, 19.068], [3.716, 0.777, 23.818], [0.094, 10.106, 20.128], [7.218, 10.092, 20.066], [3.699, 4.131, 20.02], [1.964, 8.616, 22.715], [8.965, 3.369, 22.735], [8.963, 4.743, 24.204], [1.966, 1.928, 24.255], [9.64, 9.001, 16.557], [5.465, 8.615, 22.715], [1.711, 7.484, 18.948], [5.497, 2.384, 17.845], [9.469, 2.054, 17.954], [7.278, 4.216, 20.032], [2.259, 1.462, 17.927], [4.594, 9.342, 18.696], [7.214, 6.035, 23.829], [3.714, 6.036, 23.829], [7.404, 8.773, 18.576], [8.964, 7.184, 24.25], [5.463, 9.99, 24.182], [8.811, 0.753, 19.566], [1.962, 4.743, 24.204], [5.466, 3.367, 22.736], [0.206, 8.927, 14.962], [0.01, 8.821, 18.499], [3.795, 7.548, 18.596], [0.214, 6.034, 23.828], [5.822, 9.585, 14.289], [3.712, 4.775, 22.25], [0.215, 0.778, 23.818], [9.054, 3.673, 20.661], [0.763, 1.217, 19.204], [1.718, 8.851, 20.48], [0.213, 4.776, 22.248], [5.464, 4.743, 24.203], [7.215, 4.777, 22.249], [2.876, 10.088, 17.955], [0.215, 2.254, 22.439], [8.967, 9.988, 24.183], [1.963, 7.184, 24.248], [6.38, 1.112, 16.146], [3.715, 7.499, 22.433], [0.214, 7.498, 22.431], [8.965, 8.614, 22.715], [4.238, 6.915, 15.182], [8.943, 8.826, 20.631], [1.966, 3.367, 22.735], [8.966, 1.927, 24.257], [7.214, 7.498, 22.432], [7.216, 2.253, 22.44], [1.924, 3.397, 20.673], [10.323, 3.833, 18.436], [0.395, 4.568, 20.127], [5.467, 1.928, 24.257], [1.966, 9.99, 24.183], [9.693, 0.41, 16.87], [9.094, 7.057, 17.087], [3.71, 10.024, 22.23], [2.946, 9.207, 14.967], [4.339, 2.835, 13.78], [8.889, 2.951, 16.163], [7.32, 7.225, 14.037], [5.804, 0.639, 18.895], [7.516, 5.952, 19.24], [8.522, 4.196, 10.484], [0.235, 4.816, 16.172], [3.805, 1.913, 16.408], [6.644, 6.766, 16.51], [2.31, 5.483, 19.292], [7.306, 2.823, 14.779], [3.944, 5.764, 13.129], [0.063, 1.255, 14.492], [3.54, 5.886, 16.985], [9.855, 7.126, 13.272], [0.015, 6.491, 19.733]]}, "run_times": ["melt and quench of 2 cells with the learned potential PET-MAD, 64 runs (161 atoms): 1,944 to 5,264 s each on 4 vCPUs (AMD EPYC, Intel Xeon).", "r²SCAN relaxation in VASP, 128 runs (161 atoms): 1,142 to 6,429 s each on 16 vCPUs (AMD EPYC, Intel Xeon).", "HSE06 single point in VASP, 4 runs (161 atoms): 1,401 to 2,580 s each on 16 vCPUs (AMD EPYC)."]}